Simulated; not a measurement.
{"formula": "Sr2Pt4Ga3As", "space_group": "P-4m2", "property": "relaxed structure and formation energy", "method": {"name": "r²SCAN", "program": "our DFT code", "known_error": "On alloys and other crystals with few anions or none in our tests, it missed measured formation enthalpies by 0.05 eV per atom and volumes by 1.5% on average. Its competing phases and elements may have used any of our builds. Put on one zero, their energies agreed within 0.13 meV per atom in nine of ten, but about one magnetic run in fifty ended in another state."}, "notes": ["A learned potential took the relaxation's first steps, and DFT finished it. No distortion of lower symmetry was looked for, except any that an order of spins or orbitals brings, so the crystal may be unstable against one.", "The values with spin–orbit coupling rest on a further run, with no atom moved. All the others leave it out. In our tests on six compounds, our DFT code and VASP differed by 0.01 eV per atom on average in the coupling's effect on the formation energy.", "The hull is built from a list of measured and predicted phases of these elements, in the same method. Most of those were relaxed by a learned potential and then loosely by DFT, which in a few left the potential's cell as it was.", "In our tests the cohesive energies of 22 transition metals missed by 0.4 eV per atom on average, and a compound carries its elements' errors in proportion.", "The states at the Fermi level are averaged over about 0.1 eV.", "A label such as Pt1 counts that element's sites, in the structure's order.", "Our list of phases has no other structure of this formula, so none was compared."], "values": {"formation_energy_eV_per_atom": -0.918, "energy_above_hull_meV_per_atom": 57, "cohesive_energy_eV_per_atom": 4.69, "band_gap_eV": 0.0, "states_at_fermi_level_per_eV_per_atom": 0.36, "unenhanced_sommerfeld_coefficient_mJ_per_K2_per_mol_of_atoms": 0.86, "density_g_per_cm3": 10.39, "volume_Å3_per_atom": 19.81, "magnetic_order": "none", "formation_energy_with_spin_orbit_eV_per_atom": -0.89, "band_gap_with_spin_orbit_eV": 0.0, "states_at_fermi_level_with_spin_orbit_per_eV_per_atom": 0.39, "dimensions_of_bonding": 3, "is_polar": false, "nearest_neighbours_Å": {"Pt–Ga": 2.53, "Pt–As": 2.54, "Sr–Ga": 3.33}, "neighbours": {"Sr": "6 Ga (2 at 3.33 and 4 at 3.41 Å), 2 As at 3.33 Å and 8 Pt (4 at 3.34 and 4 at 3.40 Å)", "Pt1 and Pt2": "4 Ga at 2.54 Å, 4 Pt at 3.16 Å and 4 Sr at 3.34 Å", "Pt3": "3 Ga (1 at 2.53 and 2 at 2.54 Å), 2 As at 2.54 Å and 4 Sr at 3.40 Å", "Ga1": "4 Pt at 2.54 Å and 4 Sr at 3.33 Å", "Ga2": "5 Pt (1 at 2.53 and 4 at 2.54 Å) and 4 Sr at 3.41 Å", "As": "4 Pt at 2.54 Å and 4 Sr at 3.33 Å"}, "shortest_distances_of_other_pairs_Å": {"Ga–Ga": 3.99}, "lowest_mixture_of_other_formulas": [{"formula": "SrPt3Ga2", "space_group": "P6/mmm", "share_of_atoms": 0.6, "formation_energy_eV_per_atom": -0.947, "structure_is_by_analogy": true}, {"formula": "Sr3GaAs3", "space_group": "Pnma", "share_of_atoms": 0.175, "formation_energy_eV_per_atom": -1.221, "structure_is_from": "the Materials Project"}, {"formula": "PtGa", "space_group": "P6_3/mmc", "share_of_atoms": 0.15, "formation_energy_eV_per_atom": -0.708, "structure_is_from": "Alexandria"}, {"formula": "SrPtAs", "space_group": "I4_1md", "share_of_atoms": 0.075, "formation_energy_eV_per_atom": -1.164, "structure_is_from": "Alexandria"}], "energy_above_that_mixture_meV_per_atom": 57}, "structure": {"cell": {"a": 4.471, "c": 9.909}, "sites": [["Sr", "2g", 0, 0.5, 0.2504], ["Pt", "1a", 0, 0, 0], ["Pt", "1b", 0.5, 0.5, 0], ["Pt", "2g", 0, 0.5, 0.6223], ["Ga", "1c", 0.5, 0.5, 0.5], ["Ga", "2g", 0, 0.5, 0.8774], ["As", "1d", 0, 0, 0.5]], "relaxed_in": "r²SCAN", "before_relaxation": {"source": "a calculated one from the Alexandria database", "space_group": "P-4m2", "cell": {"a": 4.503, "c": 10.041}, "sites": [["Sr", "2g", 0, 0.5, 0.2503], ["Pt", "1a", 0, 0, 0], ["Pt", "1b", 0.5, 0.5, 0], ["Pt", "2g", 0, 0.5, 0.6244], ["Ga", "1c", 0.5, 0.5, 0.5], ["Ga", "2g", 0, 0.5, 0.8772], ["As", "1d", 0, 0, 0.5]]}}, "notes_on_the_results": {"notes": ["The formation energy is relative to fcc Sr (ferromagnetic in r²SCAN, unlike the real metal; the moments lower that metal by about 8 meV per Sr atom), fcc Pt, α-Ga and black As (not its usual form).", "No lower state came from starting with parallel or opposed spins."]}, "run_times": {"relaxation_and_ground_state": ["The learned potential PET-MAD, first guess at the structure, which DFT may not use (10 atoms): 14 s on 4 vCPUs (AMD EPYC).", "Our DFT code, r²SCAN single point, 9 runs (10 atoms): from 12 s (196 k-points, light settings) to 32 s (192 k-points, spin-polarised, light settings) on 4 vCPUs (AMD EPYC), summing to 3.3 min.", "Our DFT code, r²SCAN single point, 3 runs (20 atoms, spin-polarised, light settings): from 18 s (98 k-points) to 32 s (128 k-points) on 16 vCPUs (AMD EPYC), summing to 81 s.", "Our DFT code, r²SCAN relaxation, 2 runs (10 atoms): 12 s (196 k-points, 5 steps) and 20 s (432 k-points, 4 steps) on 16 vCPUs (AMD EPYC).", "Our DFT code, r²SCAN single point with band energies (10 atoms, 256 k-points, bands at 115 k-points): 19 s on 16 vCPUs (AMD EPYC).", "Our DFT code, r²SCAN single point with density of states (10 atoms, 147 k-points, 1,176-point k-mesh for the density of states): 16 s on 16 vCPUs (AMD EPYC).", "Our DFT code, r²SCAN+SOC single point with density of states (10 atoms, 147 k-points, 1,176-point k-mesh for the density of states): 44 s on 16 vCPUs (AMD EPYC).", "Together these used 65 vCPU-minutes."]}}